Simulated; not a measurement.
{"formula": "Mg6CuAu5", "space_group": "Cmmm", "property": "Bader charges", "method": {"name": "r²SCAN, with Bader's analysis of the density", "program": "our DFT code", "known_error": "In our tests on over 100 crystals, our DFT code's and VASP's mean charges of an element differed by 0.01 e in the median, and by about 0.3 e at most, in perchlorates, where our DFT code's match a calculation with all the electrons."}, "notes": ["Sites are numbered by element in the order of the structure's list, and are given only where an element's atoms differ by 0.05 e or more.", "A Bader charge is not an oxidation state: in a salt it's usually smaller, and in an alloy it also counts how the atoms share the space.", "Our own script averages the atoms' charges, and gives any maximum of the density on a bond between two like atoms of a non-metal or metalloid to those atoms.", "Electrons between the atoms, as in an electride, count as an atom's unless the density has a maximum there.", "The values leave out spin–orbit coupling."], "values": {"mean_charges_e": {"Mg": 1.61, "Cu": -0.93, "Au": -1.75}, "charges_of_unlike_sites_e": {"Au1": -1.87, "Au2": -1.88, "Au3": -1.56}, "mean_basin_volumes_Å3": {"Mg": 5.7, "Cu": 21.7, "Au": 30.0}}, "structure": {"cell": {"a": 4.61, "b": 13.844, "c": 6.444}, "sites": [["Mg", "4k", 0, 0, 0.2507], ["Mg", "8n", 0, 0.3347, 0.2459], ["Cu", "2b", 0.5, 0, 0], ["Au", "2c", 0.5, 0, 0.5], ["Au", "4i", 0, 0.1608, 0], ["Au", "4j", 0, 0.1703, 0.5]], "relaxed_in": "r²SCAN", "starting_structure": "a calculated one from the Alexandria database"}, "ground_state": {"method": "r²SCAN", "program": "our DFT code", "energy_above_hull_meV_per_atom": 16, "magnetic_order": "none"}, "run_times": {"this_property": ["Our DFT code, r²SCAN single point with Bader charges (12 atoms, 432 k-points): 45 s on 4 vCPUs (AMD EPYC)."]}}